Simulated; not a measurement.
{"formula": "Ag8Ga2Al3", "space_group": "C2/m", "property": "relaxed structure and formation energy", "method": {"name": "r²SCAN", "program": "dft", "known_error": "On alloys and other crystals with few anions or none in our tests, it missed measured formation enthalpies by 0.05 eV per atom and volumes by 1.5% on average. Its competing phases and elements may have used any of our builds. Put on one zero, their energies agreed within 0.13 meV per atom in nine of ten, but about one magnetic run in fifty ended in another state."}, "notes": ["A learned potential took the relaxation's first steps, and DFT finished it. No distortion of lower symmetry was looked for, except any that an order of spins or orbitals brings, so the crystal may be unstable against one.", "The hull is built from a list of measured and predicted phases of these elements, in the same method. Most of those were relaxed by a learned potential and then loosely by DFT, which in a few left the potential's cell as it was.", "In our tests the cohesive energies of 22 transition metals missed by 0.4 eV per atom on average, and a compound carries its elements' errors in proportion.", "The states at the Fermi level are averaged over about 0.1 eV.", "A label such as Ag1 counts that element's sites, in the structure's order.", "The formation energy is relative to fcc Ag, α-Ga and fcc Al.", "Our list of phases has no other structure of this formula, so none was compared."], "values": {"formation_energy_eV_per_atom": 0.029, "energy_above_hull_meV_per_atom": 81, "cohesive_energy_eV_per_atom": 3.0, "band_gap_eV": 0.0, "states_at_fermi_level_per_eV_per_atom": 0.25, "unenhanced_sommerfeld_coefficient_mJ_per_K2_per_mol_of_atoms": 0.59, "density_g_per_cm3": 7.85, "volume_Å3_per_atom": 17.64, "magnetic_order": "none", "dimensions_of_bonding": 3, "is_polar": false, "nearest_neighbours_Å": {"Ag–Al": 2.53, "Ag–Ga": 2.58}, "neighbours": {"Ag1": "3 Al (1 at 2.53 and 2 at 2.89 Å), 2 Ga at 2.58 and 2.73 Å and 5 Ag (1 at 2.84, 2 at 2.97 and 2 at 3.17 Å)", "Ag2": "1 Ga at 2.62 Å, 8 Ag at 2.66 to 3.20 Å and 2 Al at 2.80 Å", "Ag3": "2 Al at 2.64 and 2.81 Å, 2 Ga at 2.68 and 2.76 Å and 8 Ag at 2.86 to 3.20 Å", "Ga": "7 Ag at 2.58 to 2.76 Å and 3 Al (1 at 2.73 and 2 at 2.95 Å)", "Al1": "6 Ag (2 at 2.53 and 4 at 2.81 Å), 2 Ga at 2.73 Å and 4 Al at 2.97 Å", "Al2": "6 Ag (2 at 2.64, 2 at 2.80 and 2 at 2.89 Å), 3 Al (1 at 2.69 and 2 at 2.97 Å) and 2 Ga at 2.95 Å"}, "lowest_mixture_of_other_formulas": [{"formula": "Ag3Al", "space_group": "R3", "share_of_atoms": 0.769, "formation_energy_eV_per_atom": -0.064, "structure_is_from": "the Materials Project"}, {"formula": "Ga", "share_of_atoms": 0.154}, {"formula": "AgAl", "space_group": "Pmmn", "share_of_atoms": 0.077, "formation_energy_eV_per_atom": -0.043, "structure_is_from": "Alexandria"}], "energy_above_that_mixture_meV_per_atom": 81}, "structure": {"cell": {"a": 11.495, "b": 7.604, "c": 5.301, "beta": 98.23}, "sites": [["Ag", "4i", 0.1907, 0, 0.3032], ["Ag", "4i", 0.409, 0, 0.6299], ["Ag", "8j", 0.12, 0.3121, 0.9155], ["Ga", "4i", 0.2043, 0, 0.7927], ["Al", "2a", 0, 0, 0], ["Al", "4h", 0, 0.1768, 0.5]], "relaxed_in": "r²SCAN", "before_relaxation": {"source": "a calculated one from the Alexandria database", "space_group": "C2/m", "cell": {"a": 11.585, "b": 7.578, "c": 5.44, "beta": 97.78}, "sites": [["Ag", "4i", 0.1892, 0, 0.3031], ["Ag", "4i", 0.4071, 0, 0.6271], ["Ag", "8j", 0.1182, 0.3122, 0.9129], ["Ga", "4i", 0.2052, 0, 0.7907], ["Al", "2a", 0, 0, 0], ["Al", "4h", 0, 0.177, 0.5]]}}, "notes_on_the_results": {"notes": ["No lower state came from starting with parallel spins."]}, "run_times": {"relaxation_and_ground_state": ["The learned potential PET-MAD, first guess at the structure, which DFT may not use (13 atoms): 13 s on 4 vCPUs (Intel Xeon).", "r²SCAN single point, 2 runs (13 atoms): 16 s (147 k-points, light settings) and 29 s (50 k-points, spin-polarised) on 4 vCPUs (Intel Xeon).", "r²SCAN single point, 3 runs (13 atoms): from 5 s (147 k-points, spin-polarised, light settings) to 10 s (441 k-points) on 16 vCPUs (AMD EPYC), summing to 21 s.", "r²SCAN relaxation (13 atoms, 189 k-points, 6 steps): 11 s on 16 vCPUs (AMD EPYC).", "r²SCAN single point with band energies (13 atoms, 200 k-points, bands at 268 k-points): 12 s on 16 vCPUs (AMD EPYC).", "Together these used 16 vCPU-minutes."]}}